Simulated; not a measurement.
{"formula": "ZrCu2Al2", "space_group": "P4/nmm", "property": "plasma frequency and Fermi velocity", "method": {"name": "r²SCAN", "program": "The DFT code and BoltzTraP2 26.3.1", "known_error": "In our tests on 28 metals, its plasma frequencies missed the measured ones by 13% in the median and were mostly too high, most of all in the magnets Fe and FeSn, at 1.7 and 2.6 times the measured."}, "notes": ["BoltzTraP2 interpolated the bands from 140 irreducible k-points. The sums over the Fermi surface are at 300 K, without spin–orbit coupling. The plasma frequency is Drude's, unscreened. All electrons are taken to have one mean free path λ, which isn't calculated. Correlations that make electrons heavier are left out."], "values": {"plasma_frequency_eV": 4.77, "rms_fermi_velocity_1e5_m_per_s": 5.51, "resistivity_times_mean_free_path_1e-16_ohm_m2": 12.8, "lowest_plasma_frequency_eV": 4.32, "highest_plasma_frequency_eV": 4.98, "resistivity_times_mean_free_path_along_best_axis_1e-16_ohm_m2": 12.3, "resistivity_times_mean_free_path_along_worst_axis_1e-16_ohm_m2": 13.8}, "structure": {"origin_choice": 2, "cell": {"a": 3.938, "c": 10.01}, "sites": [["Zr", "2c", 0.25, 0.25, 0.2505], ["Cu", "2a", 0.75, 0.25, 0], ["Cu", "2c", 0.25, 0.25, 0.6384], ["Al", "2b", 0.75, 0.25, 0.5], ["Al", "2c", 0.25, 0.25, 0.8661]], "relaxed_in": "r²SCAN", "starting_structure": "a calculated one from the Alexandria database"}, "ground_state": {"method": "r²SCAN", "program": "dft", "energy_above_hull_meV_per_atom": 78, "magnetic_order": "none"}, "notes_on_the_results": {"notes": ["The plasma frequency is 4.98 eV in the ab plane and 4.32 along c, with a root mean square of 4.77. On their own k-mesh, these sums have 0.45 states per eV and atom at the Fermi level.", "The resistivity times λ is 12.3 × 10⁻¹⁶ Ω m² in the ab plane and 13.8 along c, with a harmonic mean of 12.8."]}, "run_times": {"this_property": ["r²SCAN single point with band energies (10 atoms, 294 k-points, bands at 60 k-points): 20 s on 4 vCPUs (Intel Xeon).", "r²SCAN single point with band energies, 2 runs (10 atoms, 294 k-points): 9 s (bands at 140 k-points) and 23 s (bands at 320 k-points) on 16 vCPUs (Intel Xeon).", "BoltzTraP2, band interpolation and Boltzmann transport, 2 runs (10 atoms, 7 bands): 4 s (60 irreducible k-points) and 5 s (140 irreducible k-points) on 4 vCPUs (AMD EPYC).", "Together these used 10 vCPU-minutes."]}}